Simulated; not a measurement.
{"formula": "Ti2VAuC", "space_group": "P4/mmm", "property": "magnetic ground state among collinear orders", "method": {"name": "r²SCAN", "program": "dft", "known_error": "On metals of V to Ni other than oxides and halides in our tests, it told rightly whether a magnet has a net moment or is an antiferromagnet in 82 of 96, made strong magnets' net moments 14% too large on average, and gave moments to 13 of 22 that have no magnetic order. Its competing phases and elements may have used any of our builds. Put on one zero, their energies agreed within 0.13 meV per atom in nine of ten, but about one magnetic run in fifty ended in another state."}, "notes": ["The moments are spins alone, and a site's is that within a sphere whose radius is about 0.4 of its atom's shortest bond.", "The values with spin–orbit coupling rest on a further run, with no atom moved and the spins started along c. All the others leave it out.", "Plain r²SCAN's moments in the antiferromagnetic metals that we tested were about right where the measured ones are large, but 1 to 2 μB too high where those are about 2 μB or less. Plain r²SCAN also gives moments, small or large, to many metals that have no magnetic order."], "caution": "Some of these results are doubtful; see the notes after them.", "structure": {"cell": {"a": 4.186, "c": 3.986}, "sites": [["Ti", "2e", 0, 0.5, 0.5], ["V", "1a", 0, 0, 0], ["Au", "1c", 0.5, 0.5, 0], ["C", "1b", 0, 0, 0.5]], "relaxed_in": "r²SCAN", "starting_structure": "a calculated one from the Alexandria database"}, "values": {"magnetic_order": "antiferromagnetic", "kind_of_order_is_decided_in_this_method": true, "net_moment_μB_per_formula_unit": 0.0, "site_moments_μB": {"V": [1.1, -1.1]}, "with_spin_orbit": {"sizes_of_spin_moments_μB": {"V": 1.1}}, "without_it_on_the_same_k_points": {"sizes_of_spin_moments_μB": {"V": 1.1}}, "list_of_orders": [{"order": "the ground state's order (spins opposed in all of the V–V pairs at 3.97 Å and half at 4.19 Å)", "energy_meV_per_magnetic_atom": -28}, {"order": "spins opposed in all of the V–V pairs at 3.97 Å and none at 4.19 Å", "energy_meV_per_magnetic_atom": -27}, {"order": "spins opposed in all of the V–V pairs at 3.97 Å and all at 4.19 Å", "energy_meV_per_magnetic_atom": -25}, {"order": "spins opposed in none of the V–V pairs at 3.97 Å and half at 4.19 Å", "energy_meV_per_magnetic_atom": -3.7}, {"order": "parallel spins", "energy_meV_per_magnetic_atom": 0}]}, "ground_state": {"method": "r²SCAN", "program": "dft", "energy_above_hull_meV_per_atom": 0}, "notes_on_the_results": {"notes": ["By their coarse meshes of k-points, the list's energies can be several meV off.", "Spins are opposed in all of the V–V pairs at 3.99 Å and in half at 4.19 Å. The spins form alternating (101) layers, 2.9 Å apart.", "This is the lowest state found from seven collinear starts. The list's distances and energies, per V, are from rougher runs with fewer k-points, on the structure relaxed from parallel spins. With the two compared states relaxed and with the full k-points, this state lies 31 meV per V below parallel spins. The list leaves out further states, from +18.6 up."]}}